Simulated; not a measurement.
{"material": "amorphous SiO₂/largely crystalline HfO₂ with an oxide layer of 75% P and 25% In", "family": "dipole layers between amorphous silica and largely crystalline hafnia", "design": {"dopant": "P", "codopant": "In", "share": 25}, "added_cations_1e14_per_cm2": {"In": 1.81, "P": 5.44}, "method": "Learned potentials made this structure. NEP89 quenched the two films, and PET-MAD relaxed them, and then, with every mass set to 25 u, melted the middle of the stack at 5000 K, held it at 3200 K for 4.5 ps, cooled it to 1400 K in 9 ps and then to 100 K, and relaxed it. r²SCAN at 500 eV (PAW, Γ point, dipole correction) then relaxed it for up to 12 steps, towards 0.12 eV/Å. Atoms tagged 0 stayed where the potentials put them, and those tagged 2 moved as one body. The undoped stacks' and crystalline oxides' values were calculated beforehand in the DFT code, with the same PAW files. A threshold shift is the vacuum step of a blank, which is the same stack with a layer of HfO₂, less this stack's. In trials with P alone, no chain of bonds joined the silica to the hafnia in 3 of 16 cells. The shift of such a cell is that of two separate faces with the oxide between them, and not of a bonded gate stack.", "check_against_measurements": "This method missed its check: for six elements, differences between mean shifts were 0.32 V off, where 0.25 was allowed and predicting no change gives 0.44. That supports a large change's direction, and not its size. The other quantities are unchecked. No measured shift was compared for In. No measured shift was compared for P.", "limits": "There is no silicon channel, gate metal or fixed charge, and the layer was put at the interface by hand. The potentials have no explicit long-range electrostatics. PET-MAD's energies favour large dipoles more than r²SCAN's do, so it probably exaggerates differences between layers. The slab's free faces can set its gap. The melt's height is fixed by an assumed volume for each oxide, which the added thickness mostly repeats.", "note": "This is one small glass. Its step scatters from glass to glass by 0.6 to 1.2 V, depending on the layer, so only the mean of many is a prediction. A state's shares are as the DFT code divides it among the atoms, and another division would give other shares.", "zero_of_the_shifts": "The blank only adds HfO₂ to HfO₂, which should shift nothing, yet its vacuum step lies 0.26 ± 0.05 V from that of the stack with no layer, for an unknown cause. So the zero of these shifts is unsure by about that much, and those from the blank were mostly more negative than the measured ones.", "threshold_shift_of_all_cells_V": {"mean": -0.354, "standard_error": 0.098, "cells": 124, "mean_from_the_stack_with_no_layer": -0.081}, "r2SCAN": {"vacuum_step_hafnia_less_silica_eV": 0.022, "slab_gap_eV": 2.789, "highest_filled_state_shares": {"O": 0.96, "Si": 0.0, "Hf": 0.04, "P": 0.0, "In": 0.0}, "lowest_empty_state_shares": {"O": 0.52, "Si": 0.02, "Hf": 0.03, "P": 0.03, "In": 0.39}, "threshold_shift_V": -1.614, "largest_force_left_eV_per_angstrom": 0.101, "dopants": {"In": {"effective_coordination_number": 3.71, "oxygen_bond_angstrom": 2.067, "share_of_its_oxygens_on_Si": 0.0, "share_of_its_oxygens_on_Hf": 0.5}, "P": {"effective_coordination_number": 3.98, "oxygen_bond_angstrom": 1.538, "share_of_its_oxygens_on_Si": 0.12, "share_of_its_oxygens_on_Hf": 0.71}}, "Si_O_Si_bridges": 46, "oxygens_on_one_Si": 4, "O_O_bonds": 0}, "structure_from_the_learned_potentials": {"cell_angstrom": [10.5, 10.5, 30.0], "elements": "O O O Si O Si O Si O O O Si Si O Si O Si O O Si O O O Si Si O O O Si Si O Si O Si O Si O Si O Si O O Si O Si O O O O Si O O O O O O O O O O Si O Si O Si O O O O O Si O O O O O Hf O Hf Hf Hf Hf O O O O Hf O O Hf O O Hf O O Hf O O Hf O O O Hf O O O O Hf O Hf Hf O O O Hf O Hf O Hf O Hf O O Hf O O O O O O O O O O Hf Hf O Hf O Hf O O Hf O O P O O O O O O O O P O In P O O P O O P P O O O In O", "tags": "00010110010111000001011011011100011010101001101101001010110000110101000111112111221121212222221222112111212122122211121211122221211211212212211211111111111111111111111111", "positions_angstrom": [[5.747, 2.725, 7.623], [1.735, 3.892, 5.654], [0.318, 4.396, 7.8], [6.227, 3.131, 9.077], [6.294, 5.914, 7.483], [4.917, 4.059, 11.562], [1.664, 3.895, 10.022], [0.259, 4.372, 6.173], [9.318, 0.576, 5.392], [8.328, 5.447, 12.15], [5.131, 6.697, 5.387], [9.692, 9.645, 10.547], [0.599, 4.886, 9.288], [9.848, 6.712, 17.161], [8.843, 1.992, 6.052], [10.344, 5.91, 5.77], [7.461, 5.685, 8.585], [9.013, 8.357, 6.032], [1.593, 8.544, 7.756], [6.801, 9.249, 11.041], [6.5, 4.325, 5.432], [5.553, 9.094, 9.997], [9.956, 9.482, 12.191], [5.953, 2.95, 6.034], [1.548, 7.948, 9.246], [6.838, 7.898, 12.015], [3.918, 0.04, 8.619], [9.718, 4.716, 10.132], [9.301, 4.21, 11.629], [4.242, 8.958, 9.018], [9.634, 3.344, 5.563], [9.035, 6.769, 6.234], [1.346, 0.962, 8.425], [1.831, 3.586, 11.596], [5.76, 2.754, 12.155], [6.416, 5.857, 5.853], [0.336, 8.681, 9.998], [2.049, 9.017, 6.274], [6.747, 1.837, 9.886], [10.226, 0.905, 8.456], [7.143, 6.429, 9.966], [4.352, 7.884, 7.726], [3.193, 3.701, 6.382], [1.24, 6.37, 9.288], [7.022, 6.307, 11.584], [0.735, 9.336, 5.416], [2.995, 8.339, 9.887], [5.689, 5.44, 11.977], [9.304, 1.963, 7.622], [7.004, 1.886, 11.488], [8.743, 6.346, 7.807], [9.842, 10.011, 7.729], [1.996, 2.001, 11.885], [4.4, 3.028, 5.469], [8.202, 9.172, 10.221], [3.531, 5.275, 6.863], [5.047, 3.871, 9.936], [3.33, 4.169, 12.015], [7.236, 1.981, 5.717], [2.794, 10.474, 6.381], [9.833, 9.723, 6.129], [7.792, 6.409, 5.279], [1.883, 0.951, 13.083], [0.563, 1.067, 13.935], [3.943, 6.858, 6.489], [9.848, 0.685, 10.032], [7.516, 4.09, 8.902], [0.361, 4.064, 12.3], [2.828, 7.73, 5.676], [3.059, 2.506, 7.504], [2.815, 0.906, 7.734], [6.904, 0.244, 11.853], [1.072, 9.443, 17.093], [5.142, 6.85, 17.183], [0.719, 8.982, 14.346], [2.47, 10.062, 19.115], [0.481, 5.524, 24.291], [6.22, 1.045, 17.429], [6.255, 5.366, 17.908], [0.175, 0.07, 15.657], [2.232, 8.189, 23.186], [7.48, 5.525, 24.291], [8.727, 7.844, 20.688], [8.808, 10.278, 15.514], [7.481, 6.778, 22.707], [5.754, 10.484, 19.997], [9.23, 8.188, 23.189], [3.823, 2.142, 18.999], [7.478, 4.053, 22.903], [5.727, 2.938, 23.193], [0.479, 9.304, 22.903], [9.229, 4.377, 24.718], [7.482, 0.273, 24.297], [7.478, 1.527, 22.715], [0.403, 8.49, 19.296], [0.48, 0.272, 24.297], [5.735, 9.626, 24.718], [2.23, 4.375, 24.72], [4.359, 0.24, 18.673], [5.699, 5.101, 19.886], [7.483, 9.306, 22.9], [2.403, 6.488, 15.731], [7.322, 6.031, 20.867], [8.372, 0.059, 20.046], [5.725, 1.57, 24.669], [6.003, 8.613, 15.498], [2.228, 6.818, 24.658], [0.285, 3.928, 20.332], [5.73, 6.82, 24.661], [3.979, 5.525, 24.289], [10.095, 3.31, 17.197], [3.977, 4.052, 22.901], [9.228, 9.624, 24.721], [9.232, 1.568, 24.669], [7.528, 1.67, 20.652], [6.082, 7.79, 20.971], [9.817, 6.651, 19.279], [2.227, 1.565, 24.672], [2.34, 5.881, 17.625], [5.727, 4.379, 24.715], [4.134, 3.694, 20.273], [5.706, 2.757, 21.108], [0.824, 1.725, 16.55], [2.228, 2.935, 23.196], [0.48, 6.777, 22.706], [3.98, 6.778, 22.705], [2.232, 9.623, 24.716], [3.677, 4.524, 18.274], [9.232, 6.818, 24.663], [9.277, 5.403, 20.873], [1.402, 4.273, 16.825], [0.48, 1.525, 22.714], [1.116, 5.674, 19.35], [2.276, 3.574, 21.024], [9.228, 2.937, 23.195], [2.505, 2.695, 17.438], [3.977, 1.526, 22.714], [5.733, 8.189, 23.187], [0.946, 2.736, 18.829], [3.982, 0.272, 24.296], [3.985, 9.305, 22.902], [7.659, 6.426, 18.906], [7.222, 8.975, 19.836], [0.48, 4.052, 22.904], [2.527, 7.759, 18.28], [1.593, 8.955, 18.462], [6.184, 3.564, 16.936], [9.507, 4.431, 18.641], [8.398, 2.8, 11.753], [1.079, 7.476, 12.506], [5.442, 1.287, 14.868], [4.509, 9.2, 17.403], [3.194, 0.915, 14.062], [3.534, 0.926, 16.607], [5.639, 8.298, 16.949], [7.23, 2.764, 18.959], [6.875, 0.005, 15.617], [3.995, 1.568, 15.248], [6.865, 8.686, 17.82], [8.32, 2.206, 16.772], [0.791, 8.936, 12.801], [3.558, 3.002, 15.477], [1.905, 9.933, 12.357], [6.992, 2.39, 17.506], [9.01, 6.051, 16.022], [9.192, 2.74, 21.05], [9.514, 4.616, 15.753], [7.527, 5.994, 16.341], [0.896, 6.762, 14.555], [9.35, 6.832, 14.732]]}, "structure_after_r2SCAN": {"cell_angstrom": [10.5, 10.5, 30.0], "elements": "O O O Si O Si O Si O O O Si Si O Si O Si O O Si O O O Si Si O O O Si Si O Si O Si O Si O Si O Si O O Si O Si O O O O Si O O O O O O O O O O Si O Si O Si O O O O O Si O O O O O Hf O Hf Hf Hf Hf O O O O Hf O O Hf O O Hf O O Hf O O Hf O O O Hf O O O O Hf O Hf Hf O O O Hf O Hf O Hf O Hf O O Hf O O O O O O O O O O Hf Hf O Hf O Hf O O Hf O O P O O O O O O O O P O In P O O P O O P P O O O In O", "tags": "00010110010111000001011011011100011010101001101101001010110000110101000111112111221121212222221222112111212122122211121211122221211211212212211211111111111111111111111111", "positions_angstrom": [[5.747, 2.725, 7.623], [1.735, 3.892, 5.654], [0.318, 4.396, 7.8], [6.224, 3.133, 9.081], [6.294, 5.914, 7.483], [4.9, 4.036, 11.564], [1.625, 3.881, 10.054], [0.259, 4.372, 6.173], [9.318, 0.576, 5.392], [8.307, 5.457, 12.146], [5.131, 6.697, 5.387], [9.647, 9.658, 10.538], [0.583, 4.883, 9.301], [9.079, 7.011, 17.367], [8.843, 1.992, 6.052], [10.344, 5.91, 5.77], [7.461, 5.685, 8.585], [9.013, 8.357, 6.032], [1.593, 8.544, 7.756], [6.794, 9.245, 11.024], [6.5, 4.325, 5.432], [5.537, 9.082, 9.99], [9.754, 9.591, 12.182], [5.953, 2.95, 6.034], [1.524, 7.962, 9.261], [6.827, 7.897, 11.993], [3.918, 0.04, 8.619], [9.69, 4.728, 10.121], [9.274, 4.22, 11.625], [4.231, 8.956, 9.022], [9.634, 3.344, 5.563], [9.035, 6.769, 6.234], [1.346, 0.962, 8.425], [1.782, 3.579, 11.641], [5.75, 2.733, 12.145], [6.416, 5.857, 5.853], [0.335, 8.706, 10.047], [2.049, 9.017, 6.274], [6.742, 1.835, 9.873], [10.226, 0.905, 8.456], [7.131, 6.42, 9.962], [4.352, 7.884, 7.726], [3.193, 3.701, 6.382], [1.204, 6.381, 9.295], [6.996, 6.304, 11.584], [0.735, 9.336, 5.416], [2.981, 8.338, 9.884], [5.668, 5.425, 11.962], [9.304, 1.963, 7.622], [6.997, 1.875, 11.478], [8.743, 6.346, 7.807], [9.842, 10.011, 7.729], [1.857, 2.006, 12.019], [4.4, 3.028, 5.469], [8.171, 9.169, 10.154], [3.531, 5.275, 6.863], [5.039, 3.861, 9.932], [3.316, 4.111, 12.003], [7.236, 1.981, 5.717], [2.794, 10.474, 6.381], [9.833, 9.723, 6.129], [7.792, 6.409, 5.279], [1.577, 1.068, 13.294], [0.197, 1.276, 14.031], [3.943, 6.858, 6.489], [9.828, 0.694, 10.017], [7.516, 4.09, 8.902], [0.312, 4.093, 12.301], [2.828, 7.73, 5.676], [3.059, 2.506, 7.504], [2.815, 0.906, 7.734], [6.894, 0.237, 11.815], [0.418, 9.749, 17.267], [4.472, 7.228, 17.412], [0.099, 9.196, 14.529], [1.701, 10.416, 19.335], [-0.244, 5.744, 24.544], [5.558, 1.347, 17.828], [5.486, 5.684, 18.159], [-0.373, 0.382, 15.782], [1.507, 8.408, 23.44], [6.755, 5.745, 24.544], [7.999, 8.102, 20.926], [8.247, 10.724, 15.641], [6.756, 6.997, 22.961], [5.025, 10.765, 20.322], [8.505, 8.408, 23.443], [3.088, 2.476, 19.29], [6.753, 4.273, 23.157], [5.002, 3.157, 23.446], [-0.246, 9.523, 23.157], [8.504, 4.597, 24.972], [6.756, 0.492, 24.55], [6.753, 1.746, 22.969], [-0.361, 8.808, 19.439], [-0.245, 0.491, 24.551], [5.01, 9.845, 24.972], [1.505, 4.595, 24.974], [3.636, 0.574, 19.007], [4.972, 5.397, 20.154], [6.758, 9.526, 23.153], [1.703, 6.851, 16.049], [6.608, 6.296, 21.11], [7.655, 0.351, 20.307], [5.0, 1.789, 24.923], [5.339, 9.067, 15.8], [1.503, 7.037, 24.912], [-0.442, 4.196, 20.575], [5.005, 7.04, 24.914], [3.254, 5.744, 24.542], [9.408, 3.595, 17.41], [3.252, 4.271, 23.154], [8.503, 9.843, 24.975], [8.506, 1.787, 24.923], [6.811, 1.954, 20.921], [5.361, 8.043, 21.223], [9.085, 6.941, 19.495], [1.502, 1.785, 24.925], [1.642, 6.202, 17.926], [5.002, 4.599, 24.968], [3.415, 4.008, 20.575], [4.973, 3.024, 21.354], [0.168, 2.049, 16.705], [1.503, 3.154, 23.449], [-0.245, 6.996, 22.959], [3.255, 6.997, 22.959], [1.507, 9.842, 24.97], [3.012, 4.867, 18.522], [8.507, 7.038, 24.916], [8.57, 5.671, 21.079], [0.712, 4.601, 17.077], [-0.245, 1.744, 22.967], [0.389, 5.99, 19.59], [1.533, 3.876, 21.265], [8.503, 3.156, 23.448], [1.82, 3.024, 17.683], [3.252, 1.745, 22.967], [5.008, 8.408, 23.44], [0.242, 3.02, 19.028], [3.257, 0.492, 24.55], [3.26, 9.524, 23.156], [6.924, 6.682, 19.136], [6.499, 9.273, 20.135], [-0.245, 4.271, 23.157], [1.826, 8.092, 18.568], [0.872, 9.282, 18.672], [5.414, 3.841, 17.267], [8.827, 4.722, 18.841], [8.378, 2.809, 11.726], [0.708, 7.578, 12.839], [4.924, 1.759, 15.26], [3.828, 9.543, 17.736], [2.789, 1.091, 14.38], [2.956, 1.3, 16.914], [4.964, 8.683, 17.23], [6.6, 3.132, 19.257], [6.323, 0.405, 16.001], [3.44, 1.914, 15.554], [6.203, 9.02, 18.106], [7.576, 2.529, 17.028], [0.45, 9.051, 13.034], [2.856, 3.308, 15.658], [1.642, 9.995, 12.698], [6.286, 2.72, 17.834], [8.26, 6.318, 16.235], [8.487, 3.003, 21.298], [8.832, 4.907, 15.961], [6.784, 6.214, 16.554], [0.156, 6.997, 14.901], [8.597, 7.101, 14.938]]}, "run_times": ["melt and quench of 2 cells with the learned potential PET-MAD, 64 runs (170 atoms): 2,141 to 4,055 s each on 4 vCPUs (AMD EPYC, Intel Xeon).", "r²SCAN relaxation, 128 runs (170 atoms): 120 to 1,456 s each on 16 vCPUs (AMD EPYC, Intel Xeon).", "HSE06 single point, 4 runs (170 atoms): 403 to 1,291 s each on 16 vCPUs (AMD EPYC, Intel Xeon)."]}